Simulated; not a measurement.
{"formula": "Y3RhB7", "space_group": "Cmcm", "property": "electric field gradients and quadrupole couplings", "method": {"name": "r²SCAN", "program": "dft", "known_error": "In our tests on 74 crystals, 83 quadrupole couplings of various elements lay typically 10% from the measured ones, and within 25% four times in five, though small ones can be far off."}, "notes": ["The gradients are for atoms at rest. Vzz is the tensor's principal value of largest size. A coupling is the size of eQVzz/h, for the isotope's tabulated quadrupole moment Q (Stone, IAEA, INDC(NDS)-0833, 2021). A site's number counts its element's sites in the structure's order."], "caution": "Some of these results are doubtful; see the notes after them.", "values": {"sites": {"Y1": {"Vzz_1e21_V_per_m2": 7.4, "asymmetry": 0.14}, "Y2": {"Vzz_1e21_V_per_m2": 3.27, "asymmetry": 0.33}, "Rh": {"Vzz_1e21_V_per_m2": -2.1, "asymmetry": 0.08}, "B1": {"Vzz_1e21_V_per_m2": 1.16, "asymmetry": 0.97, "isotope": "11B", "quadrupole_coupling_size_MHz": 1.14, "highest_NQR_line_MHz": 0.655}, "B2": {"Vzz_1e21_V_per_m2": 0.47, "asymmetry": 0.63, "Vzz_axis": "along a", "isotope": "11B", "quadrupole_coupling_size_MHz": 0.461, "highest_NQR_line_MHz": 0.245}, "B3": {"Vzz_1e21_V_per_m2": 0.83, "asymmetry": 0.37, "Vzz_axis": "along a", "isotope": "11B", "quadrupole_coupling_size_MHz": 0.811, "highest_NQR_line_MHz": 0.415}, "B4": {"Vzz_1e21_V_per_m2": -0.95, "asymmetry": 0.73, "Vzz_axis": "at 22° to its shortest bond (to B)", "isotope": "11B", "quadrupole_coupling_size_MHz": 0.931, "highest_NQR_line_MHz": 0.505}}}, "structure": {"cell": {"a": 3.496, "b": 15.765, "c": 9.381}, "sites": [["Y", "4c", 0, 0.2464, 0.25], ["Y", "8f", 0, 0.1064, 0.5602], ["Rh", "4c", 0, 0.0538, 0.25], ["B", "4c", 0, 0.4574, 0.25], ["B", "8f", 0, 0.2728, 0.5345], ["B", "8f", 0, 0.3681, 0.6517], ["B", "8f", 0, 0.4792, 0.5968]], "relaxed_in": "r²SCAN", "starting_structure": "a calculated one from the Alexandria database"}, "ground_state": {"method": "r²SCAN", "program": "dft", "energy_above_hull_meV_per_atom": 55, "magnetic_order": "none"}, "notes_on_the_results": {"notes": ["By Löwdin's projections, B1's p orbital along the axis of Vzz holds 0.78 electrons, and the two across it 0.92 each on average; B3's p orbital along the axis of Vzz holds 0.82 electrons, and the two across it 0.86 each on average; B4's p orbital along the axis of Vzz holds 0.89 electrons, and the two across it 0.82 each on average. These counts move charge from anions to cations, so they compare only between sites with like neighbours, and to about 0.03 electron. In our tests an imbalance of under 0.2 electron followed the gradient poorly.", "At Y1, Y2 and Rh, a coarser mesh of k-points may change the gradient by up to a quarter, or by 0.04 × 10²¹ V/m² where it is small.", "Where the asymmetry is near 1, Vzz's sign and axis say little."]}, "run_times": {"this_property": ["r²SCAN single point with electric field gradients, 2 runs (22 atoms): 12 s (432 k-points) and 18 s (800 k-points) on 16 vCPUs (AMD EPYC).", "r²SCAN single point (22 atoms, 432 k-points): 11 s on 16 vCPUs (AMD EPYC).", "Together these used 11 vCPU-minutes."]}}